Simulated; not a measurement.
{"formula": "Zr3NiPd3As4", "space_group": "Pm", "property": "electric field gradients and quadrupole couplings", "method": {"name": "r²SCAN", "program": "our DFT code", "known_error": "In our tests on 74 crystals, 83 quadrupole couplings of various elements lay typically 10% from the measured ones, and within 25% four times in five, though small ones can be far off."}, "notes": ["The gradients are for atoms at rest. Vzz is the tensor's principal value of largest size. A coupling is the size of eQVzz/h, for the isotope's tabulated quadrupole moment Q (Stone, IAEA, INDC(NDS)-0833, 2021). A site's number counts its element's sites in the structure's order.", "The gradient at Ni is less sure than the known error says. In our repeats of gradients over 0.3 × 10²¹ V/m² that passed our other checks, our DFT code's and VASP's sizes differed by over a quarter at 17 of 48 sites of Ni and 12 of 44 of Ir, against 4% of all others."], "caution": "Some of these results are doubtful; see the notes after them.", "structure": {"cell": {"a": 6.575, "b": 3.902, "c": 7.57, "beta": 90.18}, "sites": [["Zr", "1a", 0, 0, 0], ["Zr", "1a", 0.4978, 0, 0.1448], ["Zr", "1b", 0.5661, 0.5, 0.5165], ["Ni", "1a", 0.8851, 0, 0.3759], ["Pd", "1a", 0.4082, 0, 0.766], ["Pd", "1b", 0.1734, 0.5, 0.2727], ["Pd", "1b", 0.6846, 0.5, 0.8876], ["As", "1a", 0.2696, 0, 0.4574], ["As", "1a", 0.817, 0, 0.6831], ["As", "1b", 0.2775, 0.5, 0.9474], ["As", "1b", 0.7897, 0.5, 0.2126]], "relaxed_in": "r²SCAN", "starting_structure": "a calculated one from the Open Quantum Materials Database"}, "values": {"sites": {"Zr1": {"Vzz_1e21_V_per_m2": -2.41, "asymmetry": 0.27, "isotope": "91Zr", "quadrupole_coupling_size_MHz": 10.2, "highest_NQR_line_MHz": 3.03}, "Zr2": {"Vzz_1e21_V_per_m2": -3.5, "asymmetry": 0.17, "isotope": "91Zr", "quadrupole_coupling_size_MHz": 14.9, "highest_NQR_line_MHz": 4.45}, "Zr3": {"Vzz_1e21_V_per_m2": -5.16, "asymmetry": 0.99, "isotope": "91Zr", "quadrupole_coupling_size_MHz": 22.0, "highest_NQR_line_MHz": 5.81}, "Ni": {"Vzz_1e21_V_per_m2": -1.01, "asymmetry": 0.49, "isotope": "61Ni", "quadrupole_coupling_size_MHz": 3.94, "highest_NQR_line_MHz": 2.05}, "Pd1": {"Vzz_1e21_V_per_m2": null}, "Pd2": {"Vzz_1e21_V_per_m2": null}, "Pd3": {"Vzz_1e21_V_per_m2": null}, "As1": {"Vzz_1e21_V_per_m2": 2.22, "asymmetry": 0.31, "Vzz_axis": "towards a neighbouring Ni", "isotope": "75As", "quadrupole_coupling_size_MHz": 16.7, "highest_NQR_line_MHz": 8.48}, "As2": {"Vzz_1e21_V_per_m2": -15.7, "asymmetry": 0.91, "Vzz_axis": "at 46° to its shortest bond (to Ni)", "isotope": "75As", "quadrupole_coupling_size_MHz": 118, "highest_NQR_line_MHz": 66.4}, "As3": {"Vzz_1e21_V_per_m2": 13.0, "asymmetry": 0.09, "Vzz_axis": "towards a neighbouring Pd", "isotope": "75As", "quadrupole_coupling_size_MHz": 97.9, "highest_NQR_line_MHz": 49.0}, "As4": {"Vzz_1e21_V_per_m2": 4.52, "asymmetry": 0.15, "Vzz_axis": "at 55° to its shortest bond (to Ni)", "isotope": "75As", "quadrupole_coupling_size_MHz": 34.0, "highest_NQR_line_MHz": 17.0}}}, "ground_state": {"method": "r²SCAN", "program": "our DFT code", "energy_above_hull_meV_per_atom": 24, "magnetic_order": "none"}, "notes_on_the_results": {"notes": ["In 10²¹ V/m², Vzz comes out as −3.25 (asymmetry 0.08) at Pd1, +2.05 (asymmetry 0.39) at Pd2 and +3.66 (asymmetry 0.26) at Pd3. That isn't given as a value, since it's what is left of large parts that cancel, on which our codes have disagreed.", "By Löwdin's projections, As2's p orbital along the axis of Vzz holds 1.36 electrons, and the two across it 1.21 each on average; As3's p orbital along the axis of Vzz holds 1.20 electrons, and the two across it 1.31 each on average; As4's p orbital along the axis of Vzz holds 1.29 electrons, and the two across it 1.31 each on average. These counts move charge from anions to cations, so they compare only between sites with like neighbours, and to about 0.03 electron. In our tests an imbalance of under 0.2 electron followed the gradient poorly.", "At Zr1, Zr2, Zr3 and Ni, a coarser mesh of k-points may change the gradient by up to a quarter, or by 0.04 × 10²¹ V/m² where it is small.", "Where the asymmetry is near 1, Vzz's sign and axis say little."]}, "run_times": {"this_property": ["Our DFT code, r²SCAN single point with electric field gradients, 2 runs (11 atoms): 40 s (450 k-points) and 69 s (924 k-points) on 16 vCPUs (Intel Xeon).", "Our DFT code, r²SCAN single point (11 atoms, 450 k-points): 42 s on 16 vCPUs (Intel Xeon).", "Together these used 40 vCPU-minutes."]}}